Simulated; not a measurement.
{"formula": "VCrMn2", "space_group": "P4/mmm", "property": "orbital make-up of the electronic states", "method": {"name": "r²SCAN, with Löwdin's projections of the states", "program": "our DFT code", "known_error": "In our tests on 61 crystals, our DFT code and VASP agreed within 0.05 eV on a centre and 1 point on a share nine times in ten, but another choice of orbitals often changes a share by 10 to 60% of itself, and typically moves a centre by 0.1 eV, or by 0.3 for an early metal's d and 0.7 for a metal's p."}, "notes": ["Our DFT code projects the states on free atoms' orbitals, made orthogonal by Löwdin's method, and our own script averages over energy, so counts and shares are approximate.", "A shell's centre is the mean energy of the middle 80% of its filled states, over all its element's atoms, and its marks are the means around their 10% and 90% points. Its count includes its share of the bonds, so a formally empty shell has one too.", "Energies are from the Fermi level, and states are counted down to −12 eV, or −17 for V 3d and Cr 3d. A shell may have gaps between its marks, so its centre is a mean and needn't be a level. Weight in a distant band can pull a mark far out, and the centre too.", "Densities of states are of both spins, and are converged to about 5%, except beside narrow peaks and in dips. Those at the Fermi level are averaged over about 0.1 eV, so beside a steep edge they take in its tail.", "The rest of the states lies in shells that aren't named, such as most elements' outer s, or in no orbital, as between the atoms. Most metals' empty p shells aren't projected on, so their neighbours' counts and shares take in part of that weight.", "The remaining notes are on the crystal's structure and ground state.", "r²SCAN can give a metal moments that are too large, or that the real one lacks, and can choose the wrong order.", "r²SCAN's large moments on Mn made several metals' volumes over 5% too large in our tests."], "structure": {"cell": {"a": 3.024, "c": 6.053}, "sites": [["V", "1a", 0, 0, 0], ["Cr", "1b", 0, 0, 0.5], ["Mn", "2h", 0.5, 0.5, 0.2449]], "relaxed_in": "r²SCAN", "starting_structure": "a calculated one from the Alexandria database"}, "values": {"filled_shells": {"V 3d": {"electrons_per_atom": 4.0, "centre_eV": -1.95, "lower_mark_eV": -3.8, "upper_mark_eV": -0.7}, "Cr 3d": {"electrons_per_atom": 5.0, "centre_eV": -2.73, "lower_mark_eV": -4.1, "upper_mark_eV": -1.3}, "Mn 3d": {"electrons_per_atom": 5.7, "centre_eV": -3.04, "lower_mark_eV": -4.2, "upper_mark_eV": -1.5}}, "states_at_the_fermi_level_per_eV_per_atom": 0.34, "mean_states_per_eV_per_atom_in_ranges_from_the_fermi_level": {"−1.5 to 0 eV": 0.72, "−0.3 to 0 eV": 0.32, "0 to 0.3 eV": 0.45, "0 to 1.5 eV": 1.05}, "shares_at_the_fermi_level_percent": {"Cr 3d": 31, "Mn 3d": 21, "V 3d": 18, "the rest": 30}, "states_at_the_fermi_level_per_eV_per_atom_of_its_element": {"V 3d": 0.25, "Cr 3d": 0.43, "Mn 3d": 0.14}}, "ground_state": {"method": "r²SCAN", "program": "our DFT code", "energy_above_hull_meV_per_atom": 0, "magnetic_order": "ferrimagnetic"}, "notes_on_the_results": {"notes": ["Within 1.5 eV of the Fermi level the density of states, per eV and atom and averaged over about 0.1 eV, is highest (1.67) at +1.10 eV. Within 1.5 eV of the Fermi level it is lowest (0.32) at −0.10 eV."]}, "run_times": {"this_property": ["Our DFT code, r²SCAN single point with density of states (4 atoms, 864 k-points, 5,324-point k-mesh for the density of states, spin-polarised): 82 s on 4 vCPUs (Intel Xeon)."]}}